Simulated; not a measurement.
{"formula": "BiNiTeO6", "space_group": "P-31c", "property": "Raman spectrum", "method": {"name": "harmonic modes at Γ, from force constants by displacements in r²SCAN+U", "program": "The DFT code, with our own scripts for the modes and their symmetries", "known_error": "In our tests on 8 metals, half of 23 measured Raman lines were met within 2.1%, but three were 13 to 15% off; none of those crystals had an imaginary mode at Γ."}, "notes": ["Only a few kinds of bond are examined in naming a mode's motion, so it may also stretch others.", "The lines' areas aren't calculated.", "Scattering by magnons is left out.", "The k-points can move a metal's low modes far: in our tests a denser mesh raised one by half in one metal, and made a large imaginary one real in another.", "The vibrations are calculated without spin–orbit coupling, which can shift them with such heavy atoms.", "The remaining notes are on the crystal's structure and ground state.", "r²SCAN+U can choose the wrong magnetic order, or give one to a crystal that really has none."], "caution": "Some of these results are doubtful; see the notes after them.", "structure": {"cell": {"a": 5.146, "c": 9.828}, "sites": [["Bi", "2b", 0, 0, 0], ["Ni", "2c", "1/3", "2/3", 0.25], ["Te", "2d", "2/3", "1/3", 0.25], ["O", "12i", 0.0077, 0.3698, 0.6408]], "relaxed_in": "r²SCAN+U (U = 2.4 eV on Ni)", "starting_structure": "a calculated one from the Alexandria database"}, "values": {"lines_allowed_by_symmetry": 11, "strongest_line_cm-1": null, "strongest_line_percent_of_area": null, "strongest_line_efficiency_1e-9_per_cm_per_sr": null, "total_efficiency_1e-9_per_cm_per_sr": null, "lines": [{"frequency_cm-1": 104, "symmetry": "Eg", "kinetic_energy_and_motion": "Te 48%, O 30%, Ni 22%"}, {"frequency_cm-1": 135, "symmetry": "Eg", "kinetic_energy_and_motion": "O 93%"}, {"frequency_cm-1": 246, "symmetry": "Eg", "kinetic_energy_and_motion": "O 86%"}, {"frequency_cm-1": 324, "symmetry": "Eg", "kinetic_energy_and_motion": "Ni 58%, Te 25%, O 16%"}, {"frequency_cm-1": 336, "symmetry": "A1g", "kinetic_energy_and_motion": "O 100%"}, {"frequency_cm-1": 393, "symmetry": "Eg", "kinetic_energy_and_motion": "O 95%"}, {"frequency_cm-1": 462, "symmetry": "A1g", "kinetic_energy_and_motion": "O 100%; stretches Ni–O"}, {"frequency_cm-1": 469, "symmetry": "Eg", "kinetic_energy_and_motion": "O 87%; stretches Ni–O"}, {"frequency_cm-1": 564, "symmetry": "Eg", "kinetic_energy_and_motion": "O 99%; stretches Te–O"}, {"frequency_cm-1": 656, "symmetry": "Eg", "kinetic_energy_and_motion": "O 95%; stretches Te–O"}, {"frequency_cm-1": 661, "symmetry": "A1g", "kinetic_energy_and_motion": "O 100%; stretches Te–O"}], "optical_modes_by_where_symmetry_allows_them": {"Raman": "3A1g + 8Eg", "infrared": "5A2u + 9Eu", "neither Raman nor infrared": "4A1u + 5A2g"}}, "ground_state": {"method": "r²SCAN+U", "program": "dft", "energy_above_hull_meV_per_atom": 8, "magnetic_order": "ferromagnetic"}, "notes_on_the_results": {"notes": ["In r²SCAN+U the crystal has no gap, so any laser would be in resonance.", "An imaginary frequency means that in r²SCAN+U the crystal would distort along that vibration. Moving the atoms along the vibration at 249i cm⁻¹ would lower the space group to Cc or C2, or further, depending on how its components are combined.", "An imaginary mode, Eu at 249i cm⁻¹, isn't Raman-active, and so isn't among the lines.", "Its harmonic spectrum, by frozen waves, has a mode of 207i cm⁻¹ at Γ, so the crystal may distort at 0 K, and all of this is for the undistorted structure. r²SCAN can invent an imaginary mode in a magnetic metal: in our test it gave a stable ferromagnet (hcp Co) a large one, in two programs.", "The remaining notes are on the crystal's structure and ground state.", "The crystal comes out as a metal with its U, which suits insulators: a U favours moments, and an order of charges or orbitals that would open a gap can be missed."]}, "run_times": {"this_property": ["r²SCAN+U finite-difference Γ-point phonons with their ground state (18 atoms, 500 k-points, spin-polarised): 45 min on 16 vCPUs (Intel Xeon)."]}}